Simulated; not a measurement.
{"material": "amorphous AlN on 4H-SiC", "family": "amorphous insulators on GaN and silicon carbide", "design": {"channel": "4H-SiC", "host": "Al", "guest": null, "share": 0.2, "nitrogen": 1}, "what": "one cell of amorphous AlN", "formula": "Al71N71", "method": "Quenched from the melt with the learned potential PET-MAD, which also gave the vibrations, and relaxed with its cell in r²SCAN (our DFT code). The gap with vibrations is from one snapshot, so its difference from the gap at rest is noisy. A gap is at Γ. It passes over one filled level for every 20 anions, and up to as many empty ones that are spread over fewer than ten atoms. Our DFT code is version 0.2.0, and VASP is version 6.6.1, in our patched build r10. PET-MAD gives forces in two ways, as the gradient of its energy and by a quicker direct prediction, which needn't agree with it. This cell was quenched with the gradient, and the glasses in the method's own check against measurements with the direct forces. The optical permittivity is from r²SCAN in VASP.", "check_against_measurements": {"summary": "Barriers for holes were compared with 18 photoemission values from three groups, mostly of simple oxides on GaN. A change of insulator within one group's values was 0.63 eV off, against 1.03 eV for predicting no change, but among the metal oxides alone it was hardly better than predicting no change. Barriers for electrons failed the same check (1.6 eV off, no better than no change), and oxynitrides, the interface's own dipole and the other properties are unchecked.", "properties": {"barrier for holes": {"bar": "missed, with an error in a change of 0.63 eV, where 0.5 was allowed and predicting no change gives 1.03", "least_change_taken_as_resolved": "0.65 eV"}}, "failed": {"barrier for electrons": "an error in a change of 1.63 eV, against a bar of 0.50 and 1.60 for predicting no change"}}, "known_limit": "Against 12 measured cases on GaN and SiC, ten of this method's conduction edges were within about 0.8 eV, as often high as low. MgO's was about 3 eV too low, and that of an oxide of Al and Ti 1.5 eV too high. So a change in the barrier for electrons between insulators was no better than predicting none.", "caveats": ["By our own rule, a cell is partly crystallised if its cations' strongest Bragg peak is over half a perfect crystal's. Glassy ones have 0.15 to 0.4 of it, and some lie between.", "The hybrid's gaps of these glasses can miss those of real films by about 2 eV either way. Silica's is 9.9 eV against a measured 8.9 (Afanas'ev and Stesmans, 2000), and MgO's barriers on GaN are 2.3 eV for holes and 0.1 for electrons, against a measured 1.2 and 2.8 (Supardan and colleagues, 2019)."], "quench_ps": 13.8, "partly_crystallised": false, "density_g_cm3": 3.044, "optical_permittivity_zz": 4.46, "gap_ev": {"r2scan": 2.71, "hse06": 3.434, "dielectric_dependent_pbe0": 3.964, "dielectric_dependent_pbe0_with_vibrations": 3.764}, "cations": {"Al": {"anions_around": 4.014, "median_bond_angstrom": 1.895}}, "largest_force_left_ev_angstrom": 0.034, "structure_from_learned_potential": {"lattice_angstrom": [[11.643, 0.0, 0.0], [0.0, 11.643, 0.0], [0.0, 0.0, 11.643]], "sites_fractional": [["Al", 0.4544, 0.6429, 0.9147], ["Al", 0.6053, 0.4985, 0.0468], ["Al", 0.2733, 0.7296, 0.1014], ["Al", 0.9845, 0.1882, 0.9991], ["N", 0.9189, 0.5341, 0.0512], ["N", 0.4591, 0.4037, 0.0062], ["Al", 0.7597, 0.3203, 0.1808], ["Al", 0.3835, 0.9574, 0.1434], ["Al", 0.056, 0.033, 0.813], ["Al", 0.9523, 0.3672, 0.7879], ["Al", 0.9333, 0.491, 0.3788], ["N", 0.275, 0.6382, 0.4025], ["Al", 0.4887, 0.995, 0.497], ["N", 0.6509, 0.5645, 0.1868], ["N", 0.2026, 0.485, 0.0052], ["N", 0.4523, 0.6626, 0.5946], ["N", 0.4001, 0.8993, 0.412], ["N", 0.6026, 0.5777, 0.9065], ["Al", 0.8679, 0.8691, 0.2586], ["N", 0.4575, 0.1466, 0.4434], ["Al", 0.3868, 0.5506, 0.4841], ["N", 0.4173, 0.6454, 0.0728], ["Al", 0.8269, 0.7822, 0.0471], ["Al", 0.2701, 0.9516, 0.3379], ["Al", 0.0738, 0.7805, 0.9046], ["N", 0.8907, 0.2693, 0.6777], ["Al", 0.6591, 0.9308, 0.0749], ["Al", 0.1424, 0.1046, 0.5803], ["N", 0.0215, 0.3207, 0.9209], ["Al", 0.4148, 0.409, 0.8411], ["N", 0.0151, 0.0567, 0.6568], ["N", 0.1451, 0.6533, 0.1673], ["Al", 0.1803, 0.3372, 0.9399], ["Al", 0.1271, 0.2134, 0.3989], ["N", 0.6221, 0.2682, 0.564], ["Al", 0.1385, 0.6835, 0.4891], ["Al", 0.552, 0.8959, 0.3204], ["Al", 0.8998, 0.5964, 0.9023], ["Al", 0.3385, 0.858, 0.8901], ["N", 0.6486, 0.7668, 0.7117], ["Al", 0.6256, 0.1593, 0.4343], ["Al", 0.622, 0.6022, 0.346], ["N", 0.2833, 0.0601, 0.2224], ["N", 0.4806, 0.7867, 0.8634], ["Al", 0.8079, 0.7611, 0.7274], ["Al", 0.3491, 0.5008, 0.0758], ["N", 0.8175, 0.9163, 0.6517], ["Al", 0.5914, 0.301, 0.9566], ["Al", 0.498, 0.0557, 0.9289], ["Al", 0.8651, 0.3916, 0.9925], ["N", 0.1293, 0.2672, 0.5476], ["N", 0.3113, 0.8312, 0.2161], ["N", 0.8905, 0.2677, 0.0997], ["Al", 0.5858, 0.2057, 0.721], ["N", 0.6334, 0.9853, 0.4259], ["N", 0.6564, 0.7758, 0.0556], ["Al", 0.0751, 0.5247, 0.0954], ["Al", 0.2293, 0.3368, 0.212], ["Al", 0.5585, 0.696, 0.1485], ["N", 0.8086, 0.1303, 0.4958], ["N", 0.6442, 0.9797, 0.9197], ["Al", 0.204, 0.5986, 0.8958], ["N", 0.538, 0.1732, 0.0282], ["Al", 0.7991, 0.539, 0.5743], ["Al", 0.8649, 0.1138, 0.6583], ["Al", 0.3393, 0.2437, 0.5129], ["N", 0.2681, 0.2694, 0.3562], ["N", 0.327, 0.4643, 0.227], ["N", 0.7056, 0.2002, 0.2818], ["N", 0.2766, 0.333, 0.805], ["N", 0.2554, 0.2536, 0.0674], ["Al", 0.6634, 0.947, 0.718], ["N", 0.873, 0.4133, 0.5039], ["Al", 0.4138, 0.2657, 0.0781], ["N", 0.3503, 0.5594, 0.8268], ["Al", 0.0326, 0.7634, 0.1701], ["Al", 0.2003, 0.5569, 0.2818], ["N", 0.3597, 0.9862, 0.9901], ["N", 0.9202, 0.0635, 0.9102], ["N", 0.7283, 0.6424, 0.4639], ["Al", 0.5833, 0.1458, 0.1832], ["N", 0.1438, 0.0447, 0.4179], ["Al", 0.0978, 0.0557, 0.2343], ["N", 0.0088, 0.6223, 0.4172], ["N", 0.0963, 0.4272, 0.2331], ["N", 0.1863, 0.6584, 0.6443], ["Al", 0.1819, 0.8211, 0.6752], ["N", 0.8761, 0.8733, 0.4195], ["N", 0.1804, 0.1099, 0.8662], ["N", 0.702, 0.373, 0.0404], ["N", 0.4515, 0.1272, 0.7935], ["N", 0.8323, 0.46, 0.8409], ["N", 0.5353, 0.7353, 0.3034], ["N", 0.8965, 0.6599, 0.6349], ["Al", 0.8807, 0.7149, 0.4696], ["N", 0.0644, 0.4418, 0.687], ["Al", 0.9965, 0.345, 0.5827], ["N", 0.5224, 0.9509, 0.6433], ["Al", 0.9804, 0.9015, 0.6458], ["N", 0.0393, 0.9031, 0.2571], ["Al", 0.7727, 0.9638, 0.4961], ["Al", 0.5498, 0.4106, 0.5614], ["Al", 0.4793, 0.8056, 0.7028], ["N", 0.8124, 0.7313, 0.8852], ["N", 0.716, 0.1076, 0.7364], ["N", 0.8502, 0.4322, 0.2607], ["N", 0.873, 0.7195, 0.2012], ["Al", 0.3727, 0.1629, 0.3067], ["N", 0.091, 0.8356, 0.5382], ["N", 0.361, 0.4069, 0.5744], ["N", 0.5438, 0.985, 0.1844], ["N", 0.9905, 0.8235, 0.0274], ["N", 0.2925, 0.1273, 0.6263], ["Al", 0.0375, 0.9178, 0.4147], ["Al", 0.6151, 0.656, 0.5989], ["N", 0.4727, 0.2588, 0.2273], ["Al", 0.4467, 0.3968, 0.3004], ["N", 0.0502, 0.6281, 0.8539], ["Al", 0.674, 0.4752, 0.8007], ["N", 0.0716, 0.0796, 0.0831], ["Al", 0.6448, 0.74, 0.8941], ["Al", 0.3784, 0.7556, 0.3415], ["Al", 0.7811, 0.2902, 0.5644], ["N", 0.6576, 0.5061, 0.6429], ["N", 0.9988, 0.197, 0.3074], ["N", 0.2305, 0.7539, 0.9473], ["Al", 0.7675, 0.065, 0.879], ["Al", 0.2949, 0.1791, 0.7849], ["Al", 0.9526, 0.9749, 0.0476], ["N", 0.0648, 0.8712, 0.7772], ["Al", 0.3327, 0.6217, 0.6876], ["Al", 0.9741, 0.3294, 0.2166], ["Al", 0.2111, 0.3757, 0.6615], ["N", 0.8121, 0.947, 0.1284], ["Al", 0.8197, 0.5705, 0.1759], ["Al", 0.2218, 0.0944, 0.019], ["N", 0.3192, 0.8743, 0.7271], ["Al", 0.0418, 0.5985, 0.6983], ["Al", 0.3882, 0.015, 0.6951], ["Al", 0.8492, 0.1642, 0.3475], ["N", 0.5189, 0.4852, 0.4127], ["N", 0.5695, 0.3444, 0.8053]]}, "structure_after_r2scan": {"lattice_angstrom": [[11.185, -0.062, -0.17], [-0.062, 11.851, -0.158], [-0.17, -0.158, 11.984]], "sites_fractional": [["Al", 0.4527, 0.6423, 0.9114], ["Al", 0.6037, 0.5028, 0.0441], ["Al", 0.2831, 0.7225, 0.0889], ["Al", 0.981, 0.1873, 0.0048], ["N", 0.9193, 0.5359, 0.0486], ["N", 0.4587, 0.4017, 0.0067], ["Al", 0.7575, 0.324, 0.1785], ["Al", 0.3892, 0.9591, 0.1358], ["Al", 0.0523, 0.031, 0.8189], ["Al", 0.9514, 0.3673, 0.7892], ["Al", 0.9147, 0.4998, 0.387], ["N", 0.2755, 0.6425, 0.3953], ["Al", 0.4746, 0.985, 0.4904], ["N", 0.6527, 0.5679, 0.1857], ["N", 0.2026, 0.4833, 0.9989], ["N", 0.4486, 0.6699, 0.5984], ["N", 0.3874, 0.8939, 0.3957], ["N", 0.6052, 0.5771, 0.9063], ["Al", 0.8592, 0.8584, 0.2572], ["N", 0.4481, 0.1356, 0.443], ["Al", 0.3888, 0.5649, 0.4822], ["N", 0.4251, 0.6371, 0.0666], ["Al", 0.8351, 0.7785, 0.0461], ["Al", 0.2585, 0.9219, 0.2982], ["Al", 0.0727, 0.7797, 0.9027], ["N", 0.8855, 0.2749, 0.6745], ["Al", 0.6653, 0.9329, 0.0803], ["Al", 0.1306, 0.1091, 0.5822], ["N", 0.0135, 0.3146, 0.9205], ["Al", 0.4147, 0.4076, 0.8464], ["N", 0.0102, 0.0608, 0.6675], ["N", 0.1553, 0.6518, 0.1615], ["Al", 0.1789, 0.333, 0.94], ["Al", 0.1162, 0.2198, 0.406], ["N", 0.6094, 0.2697, 0.5696], ["Al", 0.1391, 0.6859, 0.4904], ["Al", 0.5482, 0.8989, 0.3146], ["Al", 0.899, 0.5926, 0.9028], ["Al", 0.3415, 0.858, 0.891], ["N", 0.6512, 0.7715, 0.7126], ["Al", 0.6201, 0.1531, 0.441], ["Al", 0.6244, 0.6043, 0.3451], ["N", 0.2823, 0.0541, 0.2218], ["N", 0.4831, 0.7823, 0.8622], ["Al", 0.816, 0.7592, 0.7324], ["Al", 0.3509, 0.4974, 0.0762], ["N", 0.8177, 0.9043, 0.6273], ["Al", 0.5906, 0.3025, 0.9601], ["Al", 0.4989, 0.0607, 0.934], ["Al", 0.8673, 0.3906, 0.9916], ["N", 0.1338, 0.2717, 0.5537], ["N", 0.3314, 0.8252, 0.1943], ["N", 0.8926, 0.2746, 0.1004], ["Al", 0.5843, 0.2026, 0.7244], ["N", 0.6281, 0.9851, 0.4254], ["N", 0.6615, 0.7785, 0.055], ["Al", 0.0793, 0.5244, 0.0921], ["Al", 0.231, 0.3359, 0.2144], ["Al", 0.565, 0.698, 0.147], ["N", 0.8028, 0.1361, 0.493], ["N", 0.6447, 0.9887, 0.9396], ["Al", 0.2048, 0.5943, 0.8933], ["N", 0.5371, 0.1796, 0.0337], ["Al", 0.7975, 0.5407, 0.5784], ["Al", 0.8603, 0.1228, 0.6553], ["Al", 0.3255, 0.2159, 0.5103], ["N", 0.2629, 0.2681, 0.3585], ["N", 0.3363, 0.4629, 0.2239], ["N", 0.7048, 0.2063, 0.2807], ["N", 0.2759, 0.3265, 0.8063], ["N", 0.2515, 0.2552, 0.0705], ["Al", 0.6667, 0.9358, 0.6853], ["N", 0.8668, 0.4149, 0.505], ["Al", 0.4146, 0.2708, 0.0836], ["N", 0.3494, 0.5533, 0.8238], ["Al", 0.048, 0.7677, 0.1699], ["Al", 0.2068, 0.5567, 0.2743], ["N", 0.3589, 0.9876, 0.9896], ["N", 0.9192, 0.0583, 0.9159], ["N", 0.729, 0.6417, 0.469], ["Al", 0.583, 0.1469, 0.1841], ["N", 0.1197, 0.0632, 0.4284], ["Al", 0.1046, 0.0629, 0.2404], ["N", 0.0019, 0.6248, 0.4231], ["N", 0.1025, 0.433, 0.2241], ["N", 0.1869, 0.6572, 0.6417], ["Al", 0.1807, 0.8142, 0.6801], ["N", 0.8808, 0.8742, 0.4073], ["N", 0.1792, 0.112, 0.8737], ["N", 0.7036, 0.3796, 0.0416], ["N", 0.4543, 0.1215, 0.7963], ["N", 0.8318, 0.4581, 0.8428], ["N", 0.5448, 0.7381, 0.2998], ["N", 0.8971, 0.6579, 0.6399], ["Al", 0.8825, 0.7218, 0.4822], ["N", 0.0658, 0.4427, 0.6941], ["Al", 0.995, 0.3509, 0.5864], ["N", 0.5128, 0.9424, 0.6314], ["Al", 0.982, 0.9081, 0.6445], ["N", 0.0887, 0.8958, 0.2705], ["Al", 0.7784, 0.9655, 0.4837], ["Al", 0.5399, 0.4159, 0.567], ["Al", 0.4705, 0.8023, 0.7043], ["N", 0.8176, 0.7313, 0.8865], ["N", 0.7152, 0.0935, 0.7315], ["N", 0.8487, 0.4396, 0.2604], ["N", 0.8837, 0.72, 0.1947], ["Al", 0.3679, 0.1596, 0.307], ["N", 0.0893, 0.8383, 0.5423], ["N", 0.357, 0.4444, 0.5921], ["N", 0.5493, 0.9881, 0.1857], ["N", 0.0019, 0.8275, 0.031], ["N", 0.2886, 0.1222, 0.6317], ["Al", 0.0471, 0.9211, 0.4183], ["Al", 0.6141, 0.6589, 0.6029], ["N", 0.4684, 0.2568, 0.2321], ["Al", 0.4525, 0.3954, 0.3041], ["N", 0.049, 0.6288, 0.8514], ["Al", 0.6715, 0.4747, 0.8014], ["N", 0.0703, 0.0816, 0.0918], ["Al", 0.6466, 0.7406, 0.8944], ["Al", 0.3819, 0.7512, 0.3295], ["Al", 0.773, 0.296, 0.5625], ["N", 0.6537, 0.51, 0.6476], ["N", 0.9938, 0.2126, 0.3058], ["N", 0.2357, 0.7492, 0.9427], ["Al", 0.7636, 0.0539, 0.8733], ["Al", 0.293, 0.1747, 0.7883], ["Al", 0.9549, 0.9751, 0.0487], ["N", 0.0574, 0.8692, 0.7779], ["Al", 0.335, 0.5903, 0.6787], ["Al", 0.9745, 0.3392, 0.2188], ["Al", 0.2159, 0.3768, 0.6666], ["N", 0.823, 0.9466, 0.1387], ["Al", 0.8257, 0.5715, 0.1732], ["Al", 0.2214, 0.096, 0.0227], ["N", 0.3169, 0.8783, 0.7358], ["Al", 0.0431, 0.5977, 0.6995], ["Al", 0.3877, 0.0116, 0.6971], ["Al", 0.8469, 0.1708, 0.3491], ["N", 0.5185, 0.4873, 0.4172], ["N", 0.571, 0.3404, 0.8101]]}, "run_times": ["r²SCAN and HSE06 on the channel's crystal in our DFT code (8 atoms): 8 s on 16 vCPUs (Intel Xeon).", "melt and quench of the insulator on the channel with PET-MAD, 10 runs (316 atoms): 1,041 to 3,436 s each on 16 vCPUs (AMD EPYC, Intel Xeon).", "r²SCAN relaxation of the stack in our DFT code, 10 runs (412 atoms): 149 to 624 s each on 16 vCPUs (AMD EPYC, Intel Xeon).", "melt, quench and vibrations of the glass with PET-MAD, on its energy's gradient, 6 runs (142 atoms): 4,654 to 4,740 s each on 4 vCPUs (AMD EPYC).", "r²SCAN relaxation of the glass in our DFT code, 6 runs (142 atoms): 60 to 143 s each on 16 vCPUs (AMD EPYC, Intel Xeon).", "levels of the glass in our DFT code, once with HSE06 and twice with dielectric-dependent PBE0, 6 runs (142 atoms): 159 to 272 s each on 16 vCPUs (AMD EPYC, Intel Xeon)."]}